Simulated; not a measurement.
{"formula": "CrO3", "space_group": "Ama2", "property": "point defect", "of": {"defect": "C on O's site", "site": ["O", "4b", 0.25, 0.2778, 0.1313]}, "method": {"name": "r²SCAN+rVV10 supercell at one k-point, searched from several starting structures in PBEsol, corrected for its size, and set against HSE06's band edges", "program": "VASP 6.6.1, with our DFT code for the band edges and the permittivity, and pydefect 0.10.1 for the correction", "known_error": "Twenty-four acceptors' levels were 0.26 eV from measured ones on average, and mostly too deep; formation energies were 0.5 eV off for Schottky and Frenkel pairs, nearly all in halides, and a like calculation of neutral oxygen vacancies was 0.8 eV off."}, "notes": ["Charges from +4 to −2 were calculated, in a supercell of 64 atoms whose images lie 10.0 Å apart. There, at one mean-value k-point, away from Γ, VASP relaxed 25 defect structures with PBEsol, and then, with r²SCAN+rVV10, the best at each charge that the defect held. A relaxation stops, often at its first step in the second functional, once it is predicted to gain under 4 meV more in the first or 8 meV in the second, and that gain is counted. One that runs out of steps may have up to 50 meV left. The size correction (after Kumagai and Oba) uses a static permittivity of 3.9 to 11.0 by axis. Of two sites it is on the one that is lowest at a charge of −2, by 2.58 eV in PBEsol. Its other charges were started only there, and on another site its levels may differ.", "Each charge's spin was chosen at a k-point that splits degenerate levels, and in PBEsol unless another came close there, so a higher one may be the true one. Only the nearest neighbours are listed, so longer bonds may be left out.", "The remaining notes are on the crystal's structure and ground state.", "The gap in r²SCAN+rVV10 is typically 20 to 30% too narrow, by our tests."], "structure": {"cell": {"a": 5.684, "b": 8.253, "c": 4.683}, "sites": [["Cr", "4b", 0.25, 0.1033, 0], ["O", "4a", 0, 0, 0.1158], ["O", "4b", 0.25, 0.1192, 0.6679], ["O", "4b", 0.25, 0.2778, 0.1313]], "relaxed_in": "r²SCAN+rVV10", "starting_structure": "a calculated one from the Materials Project"}, "values": {"stable_charges": null, "transition_levels": null, "formation_energy_with_fermi_level_at_valence_band_top_eV": null, "formation_energy_with_fermi_level_in_mid_gap_eV": null}, "ground_state": {"method": "r²SCAN+rVV10", "program": "our DFT code", "energy_above_hull_meV_per_atom": 43, "magnetic_order": "none"}, "notes_on_the_results": {"notes": ["The band edges are HSE06's, by our DFT code, 3.4 eV apart. Aligned by the mean electrostatic potential, HSE06's valence-band top lies 0.73 eV below r²SCAN+rVV10's, and its conduction-band bottom 0.46 eV above r²SCAN+rVV10's, whose gap is 2.22 eV with the supercell's settings. Unless it is said below, a deep level stays put while those edges move, so its depth changes by that edge's shift.", "The defect's levels aren't settled, since at a charge of +1 and −1 a run didn't finish or didn't settle, and at a charge of +4, +2 and 0 the whole cell rearranged.", "The study goes on without counting those runs of the defect, so none of the numbers below is settled. That leaves no calculated state at a charge of +4 and −1, though one there may be stable. It may lie far lower, so any formation energy below may be far too high, and any charge beyond those that were calculated is a guess. As the Fermi level rises through the gap, the defect's charge goes from +3 to +1, then 0. (+3/+1) lies 1.15 eV above the valence-band top and 2.26 eV below the conduction-band bottom. It takes more than one electron at once (negative U), and there the charge +2 lies 0.50 eV higher. (+1/0) isn't settled: at a charge of 0, a state that holds its electron may be missing. It isn't known whether the defect can turn negative.", "At a charge of +1, with three unpaired electrons and 79% of the atoms' spin on three Cr, it has 1 O at 1.14 Å, where O had 1 Cr at 1.57 Å (of which 1 Cr is now 3.36 Å away), and lies 0.5 Å off the site, and one Cr atom has moved 2.2 Å away from the defect's site. At a charge of +3, with one unpaired electron and 69% of the atoms' spin on one Cr, it has 1 O at 1.14 Å, where O had 1 Cr at 1.57 Å (of which 1 Cr is now 3.28 Å away), and lies 0.5 Å off the site, and one Cr atom has moved 2.1 Å away from the defect's site.", "Formation energy, not settled: 5.13 eV with the Fermi level in mid-gap (1.12 eV at the valence-band top and 6.58 eV or less at the conduction-band bottom), with chemical potentials, counted from the elements at 0 K, of −4.15 eV for C and 0.00 eV for O, in equilibrium with solid CO₂ from the Materials Project. By these energies the crystal can't form from O₂ at 1000 K and 1 bar (−1.10 eV for O), so, of the growths that its competing phases allow, the one that needs the least of that gas is taken, whether or not it is the best. These energies put the crystal 28 meV per atom above its competing phases of other formulas, which is within the functional's error, so it is taken as level with them, which narrows the chemical potentials' range or fixes them.", "At a charge of +3 the defect can capture an electron from the conduction-band bottom, which frees 1.76 eV. Its luminescence isn't settled, since its levels aren't, so these numbers are only for information. The atoms then move, by 0.9 amu^½ Å in mass-weighted distance, and give 0.06 eV to phonons, so the emission peaks at 1.70 eV. By the forces that set off that motion, the phonons' mean energy is 106 meV, and so the Huang–Rhys factor is 0.6. That makes the band 0.19 eV wide at half its height in the cold, and 0.19 eV at 300 K. The two states' parabolas cross 11.6 eV up, which is the classical barrier to capture without light. Any error in HSE06's gap passes into these energies. This capture is at the level (+3/+2), 1.65 eV above the valence-band top and 1.76 eV below the conduction-band bottom. That isn't among the levels above, since the state at a charge of +2 misses being stable by 0.50 eV where it comes nearest. In that state, it has 1 O at 1.14 Å, where O had 1 Cr at 1.57 Å (of which 1 Cr is now 3.31 Å away), and lies 0.5 Å off the site, and one Cr atom has moved 2.2 Å away from the defect's site.", "At a charge of +4, +2, +1, 0, −1 and −2 at least one starting structure didn't settle, or rearranged the whole cell, and is left out. It didn't settle on every site, so a lower one may have been missed.", "These further numbers aren't settled. States at a charge of +4 and +2 aren't counted, since the whole cell rearranged. If they are counted, then by r²SCAN+rVV10's own states, at +4, +3, +2, +1 and 0, (+4/+1) lies 1.54 eV below the conduction-band bottom, (+1/0) lies 1.84 eV inside the conduction band and the uncounted state at a charge of +2 misses being stable by 0.12 eV. The formation energy in mid-gap is then 4.63 eV, under the conditions of growth that favour the defect most."]}, "run_times": {"this_property": ["Our DFT code, r²SCAN single point, 2 runs (8 atoms): 6 s (90 k-points) and 12 s (384 k-points) on 4 vCPUs (AMD EPYC).", "Our DFT code, r²SCAN single point with band energies, 3 runs (8 atoms, 90 k-points): from 8 s (bands at 34 k-points) to 14 s (bands at 103 k-points) on 4 vCPUs (AMD EPYC), summing to 33 s.", "Our DFT code, HSE06 single point with band energies (8 atoms, 90 k-points, bands at 2 k-points): 33 s on 16 vCPUs (AMD EPYC).", "Our DFT code, r²SCAN single point with band energies (8 atoms, 180 k-points, bands at 4 k-points): 7 s on 4 vCPUs (AMD EPYC).", "Our DFT code, r²SCAN DFPT Γ-point phonons, permittivity and Born charges with their ground state (8 atoms, 144 k-points, further k-points of its own for the field's response): 13 s on 16 vCPUs (AMD EPYC).", "pydefect, finite-size charge corrections, 25 runs: 2 to 3 s each on 4 vCPUs, summing to 54 s.", "Its runs, timed or not, include those on the perfect crystal, and any on an element, but not those behind its hull of competing phases."]}}